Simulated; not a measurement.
{"formula": "WCl4", "space_group": "P-1", "property": "band gap and magnetic moments under pressure", "method": {"name": "r²SCAN+U+rVV10 (U = 3 eV on W), from cells of slightly less and more volume with the shape and atoms relaxed, at 0 K", "program": "dft", "known_error": "In our tests of r²SCAN on nine mostly stiff crystals without moments, the gap's dE/d ln V was on average 1.0 eV from the measured one and its dE/dP 7 meV per GPa, though a soft crystal's error per GPa can be many times that, and those tests say nothing of a magnet's slopes."}, "notes": ["Its molecules, chains or layers are only weakly bound to one another, so the modulus, and any slope per GPa, is rough.", "The slopes leave out spin–orbit coupling, which can change them.", "The remaining notes are on the crystal's structure and ground state.", "The magnetic orders were compared without spin–orbit coupling, which is strong on W, and can change which is lowest.", "r²SCAN+U+rVV10 can choose the wrong magnetic order, or give one to a crystal that really has none.", "With a U, an order of the d orbitals can distort a crystal far more than it really does."], "caution": "Some of these results are doubtful; see the notes after them.", "structure": {"cell": {"a": 6.724, "b": 6.839, "c": 6.901, "alpha": 104.88, "beta": 106.7, "gamma": 115.57}, "sites": [["W", "2i", 0.2459, 0.2465, 0.0004], ["Cl", "2i", 0.0221, 0.7996, 0.8192], ["Cl", "2i", 0.0363, 0.7713, 0.3012], ["Cl", "2i", 0.4701, 0.7349, 0.6989], ["Cl", "2i", 0.4792, 0.6938, 0.1745]], "relaxed_in": "r²SCAN+U+rVV10 (U = 3 eV on W)", "starting_structure": "a calculated one from the Materials Project"}, "values": {"gap_slope_with_pressure_meV_per_GPa": -53.1, "gap_slope_with_log_volume_eV": 0.88, "least_direct_gap_slope_with_log_volume_eV": 0.89, "log_moment_slope_with_log_volume": 0.09, "hydrostatic_bulk_modulus_GPa": 16.7}, "ground_state": {"method": "r²SCAN+U+rVV10", "program": "dft", "energy_above_hull_meV_per_atom": 31, "band_gap_eV": 1.15, "band_gap_with_spin_orbit_eV": 1.19, "magnetic_order": "antiferromagnetic"}, "notes_on_the_results": {"notes": ["With 2% less and more volume (steps of 0.02 in ln V), and the shape and atoms relaxed, in the same magnetic order, the pressure changes by +0.37 and −0.30 GPa, which is a bulk modulus of 16.7 GPa. Each 1% of volume changes a by 0.39%, b by 0.40% and c by 0.31%, and the angles too.", "The r²SCAN+U+rVV10 gap changes by −18 meV when squeezed and by +17 meV when stretched, so dE/d ln V is 0.88 eV and dE/dP is −53.1 meV per GPa.", "The least direct gap changes by −18 meV when squeezed and by +18 meV when stretched, so its dE/d ln V is 0.89 eV and its dE/dP is −53.6 meV per GPa.", "The integral of the spin density's size, which is 0.45 μB per atom, changes by −0.18% when squeezed and by +0.17% when stretched, so d ln m/d ln V is 0.09.", "A slope of under 1 eV in the volume is within the method's error, so even its sign is unsure.", "The remaining notes are on the crystal's structure and ground state.", "The crystal's relaxation began in space group C2/m with 10 atoms in the primitive cell, and didn't keep that symmetry.", "Another structure of this formula, one built by analogy with a form of MoCl₄, in space group P2/c, lies 29 meV per atom below the crystal.", "A U works against bonds between atoms of Mo or W, and favours moments in their place. In this crystal, atoms of Mo or W have moments, and their polyhedra share edges or faces. Not all such neighbours really bond. But if these do, their moments, their couplings and the gap may be false, and a form with shorter bonds may be more stable.", "The gap in r²SCAN+U+rVV10 may be too narrow, but a U on Mo or W can also open a gap in a crystal that is really a metal."]}, "run_times": {"this_property": ["r²SCAN+U+rVV10 relaxation in a fixed cell, 11 runs (20 atoms, 90 k-points, spin-polarised): from 26 s (1 step) to 76 s (5 steps) on 16 vCPUs, summing to 11 min.", "r²SCAN+U+rVV10 single point with band energies, 3 runs (20 atoms, 90 k-points, bands at 46 k-points, spin-polarised): 30 to 31 s each on 16 vCPUs (AMD EPYC), summing to 91 s.", "Together these used 3.4 vCPU-hours."]}}